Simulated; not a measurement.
{"formula": "K3TlIn2Br6", "space_group": "C2/m", "property": "orbital make-up of the electronic states", "method": {"name": "r²SCAN+rVV10, with Löwdin's projections of the states", "program": "our DFT code", "known_error": "In our tests on 61 crystals, our DFT code and VASP agreed within 0.05 eV on a centre and 1 point on a share nine times in ten, but another choice of orbitals often changes a share by 10 to 60% of itself, and typically moves a centre by 0.1 eV, or by 0.3 for an early metal's d and 0.7 for a metal's p."}, "notes": ["Our DFT code projects the states on free atoms' orbitals, made orthogonal by Löwdin's method, and our own script averages over energy, so counts and shares are approximate.", "A shell's centre is the mean energy of the middle 80% of its filled states, over all its element's atoms, and its marks are the means around their 10% and 90% points. Its count includes its share of the bonds, so a formally empty shell has one too.", "Energies are from the valence-band top, and states are counted down to −17 eV. A shell may have gaps between its marks, so its centre is a mean and needn't be a level. Weight in a distant band can pull a mark far out, and the centre too.", "The shares of the highest filled and the lowest empty state are means over any states that are degenerate with them. Those within 0.3 eV can differ, since a flatter band nearby can outweigh that state.", "The rest of the states lies in shells that aren't named, such as most elements' outer s, or in no orbital, as between the atoms. Most metals' empty p shells aren't projected on, so their neighbours' counts and shares take in part of that weight.", "These states are calculated without spin–orbit coupling, which would split Br 4p, In 5p and Tl 6p.", "The remaining notes are on the crystal's structure and ground state.", "Without spin–orbit coupling, the gap in r²SCAN+rVV10 of a halide of Tl or Pb is typically about 10% too narrow.", "With spin–orbit coupling a gap in r²SCAN+rVV10 is usually too narrow, so it needn't be nearer the real one than the gap without."], "structure": {"cell": {"a": 20.326, "b": 4.619, "c": 9.343, "beta": 104.22}, "sites": [["K", "2a", 0, 0, 0], ["K", "4i", 0.3334, 0, 0.6668], ["Tl", "2c", 0, 0, 0.5], ["In", "4i", 0.3332, 0, 0.1666], ["Br", "4i", 0.1655, 0, 0.0866], ["Br", "4i", 0.1684, 0, 0.5804], ["Br", "4i", 0.4987, 0, 0.7543]], "relaxed_in": "r²SCAN+rVV10", "starting_structure": "a calculated one from the Alexandria database"}, "values": {"filled_shells": {"K 3p": {"electrons_per_atom": 6.0, "centre_eV": -12.76, "lower_mark_eV": -12.9, "upper_mark_eV": -12.7}, "Tl 6s": {"electrons_per_atom": 2.0, "centre_eV": -3.85, "lower_mark_eV": -4.8, "upper_mark_eV": -0.8}, "Tl 6p": {"electrons_per_atom": 0.8, "centre_eV": null, "lower_mark_eV": null, "upper_mark_eV": -1.9}, "In 5s": {"electrons_per_atom": 1.9, "centre_eV": -2.15, "lower_mark_eV": -3.9, "upper_mark_eV": -0.1}, "In 5p": {"electrons_per_atom": 0.8, "centre_eV": null, "lower_mark_eV": null, "upper_mark_eV": -2.0}, "Br 4p": {"electrons_per_atom": 5.6, "centre_eV": -1.99, "lower_mark_eV": -3.0, "upper_mark_eV": -1.0}}, "shares_within_0.3_eV_of_the_valence_band_top_percent": {"Br 4p": 52, "In 5s": 45, "the rest": 3}, "shares_within_0.3_eV_of_the_conduction_band_bottom_percent": {"In 5p": 47, "Tl 6p": 19, "Br 4p": 3, "the rest": 32}, "shares_of_the_highest_filled_state_percent": {"Br 4p": 58, "In 5s": 40, "the rest": 2}, "shares_of_the_lowest_empty_state_percent": {"In 5p": 44, "Tl 6p": 19, "the rest": 37}}, "ground_state": {"method": "r²SCAN+rVV10", "program": "our DFT code", "energy_above_hull_meV_per_atom": 37, "magnetic_order": "none"}, "notes_on_the_results": {"notes": ["Part of Tl 6p lies far down, among the s bands, which pull its lower mark down to −14.2 eV, and can pull its centre too, which comes out at −4.05 eV, so neither is given as a value.", "Part of In 5p lies far down, among the s bands, which pull its lower mark down to −14.2 eV, and can pull its centre too, which comes out at −3.86 eV, so neither is given as a value.", "The highest energy at which K 3p holds most of the states is −12.62 eV, and the next band begins 2.25 eV above that."]}, "run_times": {"this_property": ["Our DFT code, r²SCAN+rVV10 single point with density of states (12 atoms, 108 k-points, 1,014-point k-mesh for the density of states): 1.9 min on 16 vCPUs (Intel Xeon)."]}}